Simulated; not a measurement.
{"formula": "RbHgInBr4", "space_group": "C2/m", "property": "relaxed structure and formation energy", "method": {"name": "r²SCAN+rVV10", "program": "our DFT code"}, "notes": ["The values with spin–orbit coupling rest on a further run, with no atom moved. All the others leave it out. In our tests on six compounds, our DFT code and VASP differed by 0.01 eV per atom on average in the coupling's effect on the formation energy.", "The hull is built from a list of measured and predicted phases of these elements, in the same method. Most of those were relaxed by a learned potential and then loosely by DFT, which in a few left the potential's cell as it was.", "A label such as Br1 counts that element's sites, in the structure's order.", "The formation energy is relative to bcc Rb, solid Hg, fcc In and solid Br₂.", "Our list of phases has no other structure of this formula, so none was compared.", "The gap of a halide in r²SCAN+rVV10 is typically 25 to 35% too narrow, by our tests."], "caution": "Some of these results are doubtful; see the notes after them.", "values": {"formation_energy_eV_per_atom": -1.091, "energy_above_hull_meV_per_atom": 82, "cohesive_energy_eV_per_atom": 2.54, "band_gap_eV": 1.86, "gap_is_direct": false, "least_direct_gap_eV": 2.07, "density_g_per_cm3": 4.58, "volume_Å3_per_atom": 37.31, "magnetic_order": "none", "formation_energy_with_spin_orbit_eV_per_atom": -1.077, "band_gap_with_spin_orbit_eV": 1.86, "least_direct_gap_with_spin_orbit_eV": 2.07, "dimensions_of_bonding": 3, "is_polar": false, "nearest_neighbours_Å": {"In–Br": 2.51, "Hg–Hg": 3.32, "Rb–Br": 3.49}, "neighbours": {"Rb": "9 Br at 3.49 to 4.00 Å", "Hg": "1 Hg at 3.32 Å", "In": "4 Br (3 at 2.51 and 1 at 2.54 Å) [InBr₄ tetrahedron, angles 105 to 112°]", "Br1": "1 In at 2.51 Å and 2 Rb at 3.49 and 3.67 Å", "Br2": "1 In at 2.54 Å and 3 Rb (1 at 3.66 and 2 at 4.00 Å)", "Br3": "1 In at 2.51 Å and 2 Rb at 3.58 and 3.60 Å"}, "lowest_mixture_of_other_formulas": [{"formula": "Rb3In2Br9", "space_group": "P6_3/mmc", "share_of_atoms": 0.667, "formation_energy_eV_per_atom": -1.471, "structure_is_from": "Alexandria"}, {"formula": "InBr3", "space_group": "C2/m", "share_of_atoms": 0.191, "formation_energy_eV_per_atom": -1.007, "structure_is_from": "the Materials Project"}, {"formula": "Hg", "share_of_atoms": 0.143}], "energy_above_that_mixture_meV_per_atom": 82}, "structure": {"cell": {"a": 16.512, "b": 7.594, "c": 8.719, "beta": 107.17}, "sites": [["Rb", "4i", 0.1896, 0, 0.2244], ["Hg", "4i", 0.5095, 0, 0.8156], ["In", "4i", 0.1477, 0, 0.6917], ["Br", "4i", 0.0407, 0, 0.8447], ["Br", "4i", 0.2917, 0, 0.9039], ["Br", "8j", 0.1326, 0.2668, 0.5154]], "relaxed_in": "r²SCAN+rVV10", "before_relaxation": {"source": "a calculated one from the Alexandria database", "space_group": "C2/m", "cell": {"a": 17.865, "b": 8.088, "c": 9.054, "beta": 109.18}, "sites": [["Rb", "4i", 0.1827, 0, 0.2454], ["Hg", "4i", 0.491, 0, 0.8011], ["In", "4i", 0.1564, 0, 0.7284], ["Br", "4i", 0.0489, 0, 0.856], ["Br", "4i", 0.2894, 0, 0.9487], ["Br", "8j", 0.1449, 0.2514, 0.5522]]}}, "notes_on_the_results": {"notes": ["DFT reaches this structure both by itself and after a learned potential has taken the relaxation's first steps. No distortion of lower symmetry was looked for, except any that an order of spins or orbitals brings, so the crystal may be unstable against one.", "The crystal's relaxation moved far from the starting structure.", "No moments survive from a start with parallel spins.", "The band gap is indirect, from a point near k = (0.17, 0.47, 0.45) to a point near k = (0.56, 0, 0.2). The least direct gap lies at a point near k = (0.56, 0, 0.2). Here k is in the reciprocal axes of the conventional cell."], "on_the_method": {"known_error": "On compounds with a large volume per atom in our tests, it missed measured formation enthalpies by 0.06 eV per atom and volumes by 1.7% on average. Its competing phases and elements may have used any of our builds. Put on one zero, their energies agreed within 0.13 meV per atom in nine of ten, but about one magnetic run in fifty ended in another state."}}, "run_times": {"relaxation_and_ground_state": ["The learned potential PET-MAD, first guess at the structure, which DFT may not use (14 atoms): 10 s on 4 vCPUs (AMD EPYC).", "Our DFT code, r²SCAN+rVV10 single point (14 atoms, 3×3×3 k-mesh, spin-polarised): 14 s on 16 vCPUs (Intel Xeon).", "Our DFT code, r²SCAN+rVV10 single point, 2 runs (14 atoms): 10 s (15 k-points) and 19 s (16 k-points, spin-polarised) on 4 vCPUs (Intel Xeon).", "Our DFT code, r²SCAN+rVV10 relaxation, 4 runs (14 atoms): from 4 s (15 k-points, 2 steps) to 17 s (100 k-points, 2 steps) on 16 vCPUs, summing to 54 s.", "Our DFT code, r²SCAN+rVV10 single point with band energies, 3 runs (14 atoms, 3×3×3 k-mesh): from 4 s (bands at 15 k-points) to 5 s (bands at 37 k-points) on 16 vCPUs (AMD EPYC), summing to 14 s.", "Our DFT code, r²SCAN+rVV10+SOC single point with band energies (14 atoms, 15 k-points, bands at 13 k-points): 16 s on 16 vCPUs (Intel Xeon).", "Together these used 29 vCPU-minutes."]}}